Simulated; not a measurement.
{"formula": "HfGeO4", "space_group": "I4_1/a", "property": "core-level shift in X-ray photoemission", "of": {"line": "Ge 3d", "reference": "germanium, in space group 227"}, "method": {"name": "r²SCAN without spin–orbit coupling, with a core electron taken out of one atom in a supercell of 96 atoms, and the valence electrons relaxed (ΔSCF). Our own script subtracts the reference crystal's result", "program": "VASP 6.6.1, with our DFT code and pydefect 0.10.1 for a charged supercell's images", "known_error": "In our tests on 16 lines of oxides with a gap, 11 shifts were 0.4 to 1.5 eV above the measured ones, by 1.1 on average, and the others, which were Ti's and those of the narrow-gap Bi₂O₂Se, were up to 0.8 below them."}, "notes": ["The hole leaves the supercell charged. The screening part includes a correction of +0.47 eV for its periodic images, with the electrons' permittivity of 4.2 to 4.4 that our DFT code gives in r²SCAN.", "Where Ge is bonded to oxygen or fluorine, as here, its line is less sure than usual. In our tests on oxides, a second code's shifts differed from VASP's by 0.3 to 0.5 eV.", "Counted from the valence band's top, as the known error's measurements of such crystals are too, a shift tells as much of that top as of the atom's charge. Counted from the Fermi level, as most spectra are, the line would lie higher by up to that top's real distance from the conduction band. The top is r²SCAN's, whose error differs between kinds of state, so a small shift between two crystals with unlike tops may be the functional's.", "The reference is counted from its valence band's top, so the shift is higher than it would be from its Fermi level, by up to its gap. The reference's hole is corrected for its periodic images, and that is subtracted with it.", "A positive shift is a higher binding energy than the reference's. The initial-state part is from the level's depth in the ground state, and the screening part is positive where the hole is screened less well than in the reference. Satellites, vibrations and surfaces are left out.", "The level's depth is from the crystal's own cell, and the screening part from two runs of the supercell with the same settings, with the hole and without. There the hole's atom is a species of its own, and the others may have softer PAW files.", "The reference was calculated at its measured structure.", "The remaining notes are on the crystal's structure and ground state.", "The gap in r²SCAN is typically 20 to 30% too narrow, by our tests."], "structure": {"origin_choice": 2, "cell": {"a": 4.854, "c": 10.52}, "sites": [["Hf", "4a", 0, 0.25, 0.125], ["Ge", "4b", 0, 0.25, 0.625], ["O", "16f", 0.1725, 0.0183, 0.2933]], "relaxed_in": "r²SCAN", "starting_structure": "a measured one from the Crystallography Open Database"}, "values": {"binding_energy_from_the_valence_band_top_eV": 28.75, "binding_energy_shift_eV": -0.61, "initial_state_part_eV": -1.62, "screening_part_eV": 1.0, "counted_from": "the valence band's top", "reference_counted_from": "the valence band's top"}, "ground_state": {"method": "r²SCAN", "program": "our DFT code", "energy_above_hull_meV_per_atom": 0, "magnetic_order": "none"}, "notes_on_the_results": {"notes": ["The remaining notes are on the crystal's structure and ground state.", "An estimate puts this formula's other structure higher. It rests on a stored DFT result in VASP's r²SCAN+D4, shifted by a fit to the scale of our DFT code's r²SCAN. Only the shift depends on a structure that a learned potential relaxed."]}, "run_times": {"this_property": ["Our DFT code, r²SCAN DFPT permittivity and Born charges with their ground state (12 atoms, 75 k-points, 75-point k-mesh for the density and further k-points of its own for the field's response): 6 s on 16 vCPUs (AMD EPYC).", "Our DFT code, r²SCAN DFPT permittivity and Born charges with their ground state (2 atoms, 9×9×9 k-mesh, 9×9×9 k-mesh for the density and further k-points of its own for the field's response): 6 s on 4 vCPUs (AMD EPYC).", "pydefect, image-charge correction, 2 runs: 2 to 3 s each on 4 vCPUs.", "Its runs, timed or not, include those on its reference."]}}